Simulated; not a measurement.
{"material": "amorphous Ge₂₇Te₄₆Se₂₇", "family": "selector and phase-change alloys", "design": {"base": "Te", "second": "Ge", "second_percent": 27, "third": "Se", "third_percent": 27, "fourth": null, "fourth_percent": 0}, "nominal_atomic_percent": {"Ge": 27.0, "Se": 27.0, "Te": 46.0}, "method": "One cell of this glass, which learned potentials quenched from the melt and DFT then relaxed. One cell's values scatter about the glass's. The melts were cooled under a load, which was chosen to bring six trial glasses near their measured densities. So fast a quench leaves more disorder than a real glass has, and the composition may really crystallise or unmix. VASP then calculated the cells in r²SCAN+rVV10 at one k-point, without spin. A cell counts as relaxed if no force is over 0.15 eV/Å. A learned potential proposes how the ions follow a strain or a field, and directions in which it slides are pinned. That can leave one cell's modulus a fifth too high. The moduli are Voigt's averages, an upper bound. Neighbours are counted within 0.4 Å of the sum of their covalent radii but not across four-membered rings, and their means are over the atoms. The mean bond length averages each kind of bond's median. The formation energy is from the elements' crystals and molecules, whose runs had their own cutoff and k-meshes, with no correction. The electrons' responses are plain r²SCAN's. The spectrum is of independent electrons on a finer mesh, with the empty bands raised by HSE06's shift. Tauc's line is fitted where α is 100,000 to 400,000 per cm. The index is at 1550 nm, from that spectrum alone. The index leaves out the defects' absorption, below the Tauc gap or under 0.25 eV in r²SCAN. A nearly gapless cell's index can be a fifth from the others'.", "check_against_measurements": {"summary": "Against measurements on chalcogenide films and glasses, this method's mean error, and its root-mean-square error in a change, were: density 3% low and 4% (32 cases, and 1 with no value); Young's modulus 14% low and 20% (32 cases); index 7% high and 11% (18 cases); dielectric constant κ 4% high and 24% (8 cases, and 2 with no value); Tauc gap 22% low and 29% (27 cases). Over amorphous materials of all sorts, they were 1% high and 2% for 50 bond lengths, and 1% high and 13% for 53 coordination numbers. Between like materials the Tauc gap did no better than predicting no change. There were too few cases to judge dielectric constant κ. No formation energy or thermal conductivity was compared.", "properties": {"density": {"bar": "met", "least_change_taken_as_resolved": "10%"}, "Young's modulus": {"bar": "missed, with an error in a change of 20%, against a bar of 13% and 44% for predicting no change", "least_change_taken_as_resolved": "22%"}, "refractive index": {"bar": "missed, with an error in a change of 11%, against a bar of 3.5% and 22% for predicting no change", "least_change_taken_as_resolved": "13%"}, "mean bond length": {"bar": "missed, with an error in a change of 2.7% among films, against a bar of 2% and 22% for predicting no change", "least_change_taken_as_resolved": "4%"}, "mean coordination number": {"bar": "missed, with an error in a change of 13% (15% among films), against a bar of 10% and 69% for predicting no change", "least_change_taken_as_resolved": "17%"}}, "failed": {"Tauc gap, between like materials": "an error in a change of 29%, against a bar of 9% and 24% for predicting no change"}}, "atoms_in_the_cell": {"Ge": 27, "Se": 27, "Te": 46}, "density_g_per_cm3": 5.004, "youngs_modulus_gpa": 19.294, "mean_coordination": 2.6, "mean_bond_length_angstrom": 2.555, "formation_energy_ev_per_atom": -0.043, "static_dielectric_constant": 15.321, "refractive_index": 3.39, "tauc_gap_ev": 0.928, "bulk_modulus_gpa": 15.319, "shear_modulus_gpa": 7.478, "electronic_dielectric_constant": 10.334, "hse06_gap_between_levels_at_gamma_ev": 0.965, "failures": [], "structure_from_the_learned_potential": {"cubic_cell_side_angstrom": 14.87, "positions_angstrom": {"Ge": [[4.185, 9.078, 5.387], [2.862, 10.154, 2.717], [13.851, 7.315, 11.647], [11.219, 8.167, 5.421], [8.711, 0.217, 8.923], [13.822, 2.057, 1.408], [3.852, 12.22, 7.213], [5.692, 0.743, 7.081], [7.704, 8.496, 5.201], [2.912, 7.379, 0.348], [9.332, 5.148, 10.069], [0.288, 2.669, 6.577], [8.293, 8.658, 11.738], [11.636, 2.436, 8.211], [6.643, 11.568, 10.268], [11.728, 11.45, 5.487], [4.467, 2.377, 12.592], [13.812, 12.58, 9.327], [0.169, 11.764, 6.492], [11.1, 14.493, 0.538], [14.087, 5.65, 0.315], [13.21, 2.195, 5.105], [2.339, 1.408, 0.044], [10.701, 6.346, 13.474], [7.4, 7.988, 8.621], [5.0, 0.371, 9.412], [12.624, 12.277, 12.887]], "Se": [[9.582, 7.63, 9.781], [3.719, 0.218, 13.329], [9.286, 6.769, 5.43], [7.71, 9.83, 7.16], [0.212, 4.062, 1.805], [3.683, 6.07, 2.186], [14.101, 0.766, 3.414], [0.031, 0.778, 14.594], [6.18, 8.799, 10.528], [13.444, 6.849, 9.323], [14.034, 10.578, 4.711], [7.821, 1.754, 7.356], [11.424, 1.104, 6.236], [2.168, 12.624, 5.57], [0.579, 10.922, 8.705], [3.978, 9.843, 7.637], [11.814, 8.252, 12.528], [11.461, 9.696, 7.209], [13.33, 13.352, 7.108], [5.685, 7.263, 5.036], [2.085, 1.128, 6.712], [9.517, 12.945, 8.192], [4.904, 10.771, 3.858], [10.589, 1.239, 10.013], [3.666, 9.644, 0.501], [7.021, 14.604, 10.603], [11.311, 14.262, 13.057]], "Te": [[1.172, 12.06, 2.245], [12.749, 12.91, 1.786], [0.329, 12.699, 12.715], [8.147, 0.999, 3.614], [11.858, 4.349, 4.366], [3.535, 13.161, 1.268], [0.368, 7.906, 0.804], [3.774, 2.566, 10.09], [8.091, 9.985, 3.116], [8.248, 7.116, 13.86], [14.132, 2.826, 8.967], [10.878, 9.73, 3.292], [0.667, 7.745, 8.158], [7.52, 1.85, 0.901], [6.958, 2.868, 12.972], [9.132, 12.855, 5.703], [6.791, 4.683, 10.364], [14.472, 5.01, 12.701], [1.964, 8.296, 4.319], [11.256, 2.224, 0.909], [1.344, 4.678, 5.26], [11.572, 5.872, 1.009], [4.706, 11.723, 12.108], [2.423, 5.655, 7.593], [13.306, 6.638, 5.064], [7.711, 5.152, 2.311], [10.341, 4.638, 7.707], [5.878, 13.318, 5.873], [3.332, 13.232, 9.594], [2.777, 3.803, 13.999], [0.806, 9.178, 11.912], [14.677, 14.567, 10.753], [6.933, 14.123, 0.037], [10.798, 4.219, 11.967], [3.325, 0.77, 2.379], [5.306, 4.499, 0.96], [6.441, 10.579, 14.097], [12.194, 10.759, 0.07], [11.919, 11.265, 10.578], [6.332, 5.769, 7.841], [4.23, 6.719, 13.052], [4.196, 2.501, 5.845], [8.581, 11.275, 12.323], [7.407, 3.542, 4.543], [2.594, 7.457, 10.823], [9.037, 13.226, 1.574]]}}, "structure_relaxed_by_dft": {"cubic_cell_side_angstrom": 14.897, "positions_angstrom": {"Ge": [[4.167, 9.177, 5.549], [3.046, 10.007, 2.729], [13.894, 7.363, 11.645], [11.147, 8.221, 5.268], [8.665, 0.281, 9.027], [13.896, 2.042, 1.394], [3.709, 12.374, 7.024], [5.734, 0.714, 7.012], [7.643, 8.542, 5.283], [2.943, 7.274, 0.453], [9.252, 5.067, 10.14], [0.334, 2.62, 6.658], [8.312, 8.701, 11.71], [11.579, 2.477, 8.251], [6.035, 12.123, 10.134], [11.718, 11.443, 5.122], [4.483, 2.405, 12.66], [13.788, 12.569, 9.19], [0.026, 11.669, 6.331], [11.225, 14.464, 0.502], [14.154, 5.728, 0.31], [13.289, 2.172, 5.188], [2.447, 1.34, 0.149], [10.74, 6.438, 13.523], [7.276, 7.918, 8.732], [4.873, 0.485, 9.332], [12.775, 12.269, 12.863]], "Se": [[9.524, 7.592, 9.825], [3.859, 0.211, 13.436], [9.247, 6.796, 5.4], [7.55, 9.788, 7.306], [0.187, 4.084, 1.802], [3.461, 5.782, 2.249], [14.183, 0.799, 3.449], [0.15, 0.659, 14.728], [6.15, 8.651, 10.695], [13.441, 6.84, 9.329], [13.98, 10.344, 4.608], [7.824, 1.795, 7.398], [11.388, 1.16, 6.243], [1.927, 12.683, 5.414], [0.522, 10.932, 8.571], [3.776, 10.008, 7.732], [11.871, 8.314, 12.539], [11.255, 9.795, 6.985], [13.21, 13.266, 6.973], [5.61, 7.356, 5.041], [2.201, 1.198, 6.991], [9.596, 13.095, 8.292], [4.837, 10.942, 4.049], [10.481, 1.44, 10.137], [4.267, 9.216, 0.847], [6.831, 14.733, 10.665], [11.443, 14.245, 13.035]], "Te": [[1.373, 11.751, 1.833], [12.924, 12.924, 1.74], [0.429, 12.764, 12.587], [8.376, 1.166, 3.631], [11.883, 4.331, 4.624], [3.734, 13.045, 1.17], [0.428, 8.004, 0.775], [3.605, 2.579, 10.201], [7.948, 10.17, 3.278], [8.341, 7.356, 13.955], [14.083, 2.836, 8.992], [10.705, 9.624, 3.064], [0.616, 7.71, 8.143], [7.607, 1.83, 0.971], [6.934, 3.069, 13.107], [9.146, 13.317, 5.811], [6.72, 4.56, 10.343], [14.507, 5.067, 12.726], [2.016, 8.32, 4.416], [11.338, 2.168, 0.852], [1.304, 4.629, 5.288], [11.656, 5.978, 1.016], [4.679, 11.731, 12.397], [2.407, 5.693, 7.568], [13.283, 6.784, 4.779], [7.536, 5.368, 2.443], [10.314, 4.686, 7.758], [6.246, 13.172, 6.231], [3.416, 13.185, 9.633], [2.733, 3.735, 14.074], [0.889, 9.163, 11.778], [14.712, 14.566, 10.597], [7.116, 14.147, 0.016], [10.738, 4.252, 12.114], [3.428, 0.536, 2.456], [5.329, 4.613, 0.897], [6.807, 10.8, 13.976], [12.36, 10.772, 0.046], [12.044, 11.177, 10.595], [6.368, 5.702, 7.803], [4.328, 6.681, 13.155], [4.254, 2.483, 5.723], [8.855, 11.262, 12.192], [7.287, 3.547, 4.566], [2.623, 7.221, 10.963], [9.194, 13.217, 1.579]]}}, "run_times": ["melt and quench on a learned NEP in LAMMPS, and an anneal on PET-MAD-S 1.6, 6 runs (100 atoms): 746 to 1,008 s each on 4 vCPUs (AMD EPYC).", "r²SCAN+rVV10 relaxation in VASP, 6 runs (100 atoms): 616 to 2,088 s each on 16 vCPUs (AMD EPYC, Intel Xeon).", "r²SCAN response to a field in VASP, 4 runs (100 atoms): 1,910 to 5,613 s each on 16 vCPUs (AMD EPYC, Intel Xeon).", "r²SCAN+rVV10 force constants in VASP, 3 runs (100 atoms): 879 to 3,626 s each on 16 vCPUs (AMD EPYC).", "r²SCAN+rVV10 elastic constants in VASP, 6 runs (100 atoms): 946 to 1,399 s each on 16 vCPUs (AMD EPYC, Intel Xeon).", "HSE06 levels in VASP, 4 runs (100 atoms): 211 to 315 s each on 16 vCPUs (AMD EPYC, Intel Xeon).", "r²SCAN optical spectrum in VASP, 4 runs (100 atoms): 539 to 957 s each on 16 vCPUs (AMD EPYC, Intel Xeon)."]}